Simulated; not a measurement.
{"formula": "BaFeF4", "space_group": "Cmc2_1", "property": "the electronic and static permittivities, Born charges and optical vibrations at Γ", "method": {"name": "the dielectric response, starting from the crystal as relaxed in PBE0", "program": "our DFT code", "as_run": ["Our DFT code calculated the response to a field and the vibrations at Γ by perturbation theory in PBE0, for the relaxed crystal, in its magnetic order and averaged over that order's domains. The force constants come from a coarser k-mesh than usual, on which soft polar vibrations come out too soft."], "in_general": "Perturbation theory gives the electronic permittivity and, except in most magnets, the Born charges. Where it can't take the ground state's functional, another stands in. Harmonic vibrations give the ions' part. Against measurements, r²SCAN's electronic permittivity was typically 5% off (HSE06's 2%), at worst 31% high or 66% low, and the top frequency 3%. Across 120 crystals, r²SCAN's static permittivity was typically 4% off below 20, and 21% above. Our DFT code gives the electrons' response and force constants. A repeat uses VASP. Our own scripts take slopes where runs give only forces or Berry phases, impose symmetry and sum rules, find the modes, and apply Gonze and Lee's formulas."}, "caution": "Some of these results are doubtful; see the notes after them.", "values": {"electronic_permittivity": null, "static_permittivity": null, "refractive_index": null, "birefringence": null, "lowest_optical_vibration_at_Γ_in_cm⁻¹": null, "highest_vibration_at_Γ_without_the_longitudinal_shift_in_cm⁻¹": null, "highest_vibration_at_Γ_with_the_longitudinal_shift_in_cm⁻¹": null}, "structure": {"cell": {"a": 4.268, "b": 15.059, "c": 5.797}, "sites": [["Ba", "4a", 0, 0.1535, 0], ["Fe", "4a", 0, 0.4141, 0.0407], ["F", "4a", 0, 0.084, 0.553], ["F", "4a", 0, 0.3033, 0.2374], ["F", "4a", 0, 0.3289, 0.7658], ["F", "4a", 0, 0.4681, 0.3912]], "relaxed_in": "PBE0", "starting_structure": "a measured one from the Crystallography Open Database"}, "notes_on_the_results": {"notes": ["Our DFT code calculated the response to a field and the vibrations at Γ by perturbation theory in PBE0, for the relaxed crystal, in its magnetic order and averaged over that order's domains. The force constants come from a coarser k-mesh than usual, on which soft polar vibrations come out too soft.", "This tool's values are printed only as calculated, and are too unsure to count as results. It has a soft vibration that may be polar, which may need a finer k-mesh than is used for a cell of this size.", "Electronic permittivity ε∞, with the ions held: 2.38 along a, 2.27 along b and 2.34 along c, with a mean of 2.33. Well below the gap and above the vibrations, the mean gives a refractive index of 1.526, and the birefringence is 0.036.", "Born charges in e, as means over directions: Ba +2.65 (principal values +2.31, +2.77 and +2.86), Fe +2.24, F1 −1.20 (principal values −1.75, −1.05 and −0.80), F2 −1.25, F3 −1.25 (principal values −1.49, −1.22 and −1.04), F4 −1.19 (principal values −1.67, −1.00 and −0.90). For a shift and a field along c they are +2.67, +2.22, −1.00, −1.22, −1.45 and −1.22.", "The static permittivity is too unsure to count as a result. It rests on a soft polar vibration, at about 53 cm⁻¹, which may need a finer k-mesh than this calculation has. As calculated, the static permittivity would be 8.41 along a, 16.2 along b and 10.4 along c, with a mean of 11.6. The polar vibrations' mean frequency, weighted by what each adds and taken over inverse squares, is only roughly 79 cm⁻¹.", "Optical vibrations at Γ, without the longitudinal shift, run from 53 to 474 cm⁻¹, and number 33. The lowest one's kinetic energy is 60% Ba and 31% F, and the highest one's 91% F. With the field that a long polar wave brings, the highest frequency in any direction is 508 cm⁻¹, and that vibration's kinetic energy is 75% F and 25% Fe."], "on_the_method": {"caveats": ["This tool's values are printed only as calculated, and are too unsure to count as results. It has a soft vibration that may be polar, which may need a finer k-mesh than is used for a cell of this size.", "The static permittivity is too unsure to count as a result. It rests on a soft polar vibration, at about 53 cm⁻¹, which may need a finer k-mesh than this calculation has."]}}, "run_times": {"this_calculation": ["Our DFT code, PBE0 DFPT Γ-point phonons with their ground state (24 atoms, 12 k-points, spin-polarised): 2.2 h on 32 vCPUs (AMD EPYC).", "Our DFT code, PBE0 single point (24 atoms, 24 k-points, spin-polarised): 59 s on 16 vCPUs (AMD EPYC).", "Our DFT code, PBE0 DFPT permittivity and Born charges with their ground state (24 atoms, 24 k-points, spin-polarised): 24 min on 32 vCPUs (AMD EPYC).", "Together these used 83 vCPU-hours."]}}